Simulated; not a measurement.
{"formula": "VCrZn4", "space_group": "F-43m", "property": "optical response and colour of a metal", "method": {"name": "r²SCAN", "program": "dft", "known_error": "In our tests on 21 metals, its reflectance near 633 nm missed the measured one by 4 percentage points in the median, but by 19 to 28 in copper, TiN and AuAl₂, and in an earlier test by 38 in VN."}, "notes": ["The spectrum is that of independent particles, without local fields or spin–orbit coupling. The free electrons' damping isn't calculated, but taken as 0.1 eV. The transitions between bands are smeared by 0.1 eV, and their lifetimes, which would smooth peaks and dips, are left out.", "A reflectance is a flat surface's at normal incidence, and the colour is that of its mirror reflection in daylight. They and ε are means over polarisations. The film is free-standing and has that mean ε, and the sunlight is AM1.5G. The sphere is far smaller than the wavelength, and a value for a range is a mean over photon energy. The dip is the lowest clear local minimum from 390 to 750 nm, and its place is only rough.", "These are the figures of the magnetic order that is given, and can change much with that order. The plasma energy and colour can be far off if the moments are false.", "The lowest plasmon is taken as the first energy at which ε₁ rises through zero with an ε₂ under 2, or under 5 if that zero is sharp. The strongest peak of energy loss can lie far higher. Over 8 eV ε₁ often grazes zero, so the plasmon can be many eV wide, and another zero could have counted. Its energy hasn't been tested against measurement.", "The remaining notes are on the crystal's structure and ground state.", "r²SCAN puts the magnetic metals Cr, Fe and Co too low in energy beside many of their compounds, so one that has been made can seem unstable, most of all where that element is among its competing phases.", "r²SCAN can give a metal moments that are too large, or that the real one lacks, and can choose the wrong order."], "structure": {"cell": {"a": 6.975}, "sites": [["V", "4a", 0, 0, 0], ["Cr", "4c", 0.25, 0.25, 0.25], ["Zn", "16e", 0.625, 0.625, 0.625]], "relaxed_in": "r²SCAN", "starting_structure": "a calculated one from the Alexandria database"}, "values": {"unscreened_plasma_energy_of_free_electrons_eV": 2.56, "lowest_plasmon_eV": 14.12, "interband_onset_eV": null, "reflectance_percent": {"450 nm": 53, "550 nm": 55, "633 nm": 53, "650 nm": 54}, "permittivity_at_633_nm": {"ε1": 18, "ε2": 26}, "dip_in_reflectance": {"wavelength_nm": 470, "reflectance_percent": 52}, "interband_ε2": {"0.5 eV": 14, "0.75 eV": 9.1, "1 eV": 13, "1.25 eV": 11, "1.5 eV": 14, "2 eV": 25, "3 eV": 28, "5 eV": 7.2}, "colour_CIELAB": {"L*": 79, "a*": -4, "b*": 1, "C*": 4}, "sunlight_absorbed_by_an_opaque_piece_percent": 49, "daylight_through_a_10_nm_film_percent": 14, "absorption_of_a_small_sphere_in_water_um2_per_um3": {"400 to 700 nm": 7.7, "700 to 1350 nm": 2.3}, "mean_interband_ε2_from_800_to_2500_nm": 12}, "ground_state": {"method": "r²SCAN", "program": "dft", "energy_above_hull_meV_per_atom": 16, "magnetic_order": "ferrimagnetic"}, "notes_on_the_results": {"notes": ["The mean ε₁ first rises through zero at 0.48 eV, but with an ε₂ of 20 that is too damped to count as a plasmon. The lowest zero that is sharp, or has little loss, is the plasmon at 14.12 eV.", "Up to 8 eV, the mean ε₂ of the transitions between bands has local peaks of 32 at 2.3 eV, 29 at 3.2 eV and 10 at 4.6 eV. It is already over 1 at 0.3 eV, the lowest energy that is looked at, so no onset is given. A clear window, in which it stays under 1 just above the plasmon, is looked for only where the plasmon lies under 5 eV.", "Between 0.5 and 5 eV, a small sphere of it in water absorbs with its most prominent peak at 4.21 eV, where its cross-section for each volume is 86 μm² per μm³ and ε is −4.1 + 5.2i. The sphere's plasmon needs ε₁ near −3.5 and a small ε₂."]}, "run_times": {"this_property": ["r²SCAN single point with independent-particle optics (6 atoms, 1,024 k-points, 75 bands, k·p interpolation between the k-points, spin-polarised): 97 s on 4 vCPUs (Intel Xeon)."]}}